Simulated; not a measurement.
{"step": "CH3CH2I* → C2H5* + I*", "covered_by": "I*, 6 in the cell, or 5.3 a nm²", "face": "Mo(110)", "about": "Part of a network of reactions for the thermal atomic layer deposition of Mo on itself. The slab was cut from the crystal at rev-vdW-DF2's lattice (a = 3.149 Å), and is 6.7 Å thick, with its lowest 50% of atoms held. In rev-vdW-DF2's tests of this slab with Cl, CO and an adatom, a finer k-mesh than the energies' moved an energy of adsorption by up to 0.03 eV (1.5%), a wider cell (where the site was the same) by 0.02 eV (0.8%), and more held layers by 0.02 eV (0.9%), where the percentages are of those energies' mean size. ", "method": "Plane-wave PAW DFT in our DFT code. rev-vdW-DF2 made the structures and vibrations, from starts that learned potentials proposed, and r²SCAN+rVV10, optB88-vdW and RPBE are single points on those structures. optB88-vdW is close kin to rev-vdW-DF2, so their agreement shows little. RPBE has no dispersion, so it binds large fragments too weakly, to the slab and to each other. A star marks what is adsorbed. Energies are electronic, with no zero-point energy unless they say so. PET-MAD ran with D3 dispersion. The slab is Mo64, with its lowest 32 atoms held, in a cell of 1.12 nm² by 25 Å, with a dipole correction. Its k-mesh is 2×2 shifted for structures and 3×3 for energies, which are extrapolated from a Gaussian smearing of 0.2 eV. Each energy had a search for lower electronic states. rev-vdW-DF2's also tested for a magnet, and the other methods have spin only where it found one. In a bond or a structure the slab's atoms are marked (s) and the layer's (l), and z is from the slab's highest atom under the layer alone. Atoms count as bonded within 1.22 times the sum of their covalent radii plus 0.1 Å, and hollows of different stacking aren't told apart. Wavenumbers are with the slab held still, so by the reduced mass the stretch of a bond to one of its atoms is too low, by up to about half where that atom is much the lighter. The layer is held still too, so the stretch of a heavy atom's bond to one of its light atoms can be several times too low. The layer's copies are spectators, and whatever the equation names is added to them. Every structure has that same count, which stay whole on the slab but are arranged anew, and its energy is taken against the layer alone, as its own search arranged it, which needn't be the lowest way. What is added can squeeze the spectators into the rest of a small cell, which can cost more than on a wide face at this coverage. Only a metal atom that is added, bare or in a complex, may bond to spectators, and not if one of its ligands is their like. Any other bond to one counts as another species, and so as another step. Whether such a layer would form, or last at a process's temperature, isn't tested here. Each reactant and product is at its lowest found, in a cell of its own with the whole layer.", "the_layer_alone_in_rev-vdW-DF2": {"copies_by_their_bonds": {"I to 3 Mo": 6}}, "search": "The learned potential PET-MAD began 18 scans and 40 guesses with the bonds half made, tried tops in 96 further arrangements of the spectators, and refined the lowest. DFT tried 3 of its lowest paths, and a lower one may exist. Moves between sites, of the spectators too, are taken to be faster than the step.", "known_errors": ["Against 15 barriers of small molecules on Ru, Rh, Ir and NiAl, derived from measurements (three are those of functionals that match molecular beams, one of them RPBE), the mean absolute error was 0.41 eV (46% of the mean size) in rev-vdW-DF2, 0.50 (55%) in r²SCAN+rVV10, 0.35 (39%) in optB88-vdW and 0.16 (18%) in RPBE. On average rev-vdW-DF2 put the 7 from the gas 0.56 eV (77%) too low, the 5 splittings on the surface 0.29 eV (31%) too low and the 3 recombinations 0.28 eV (22%) too high. In rev-vdW-DF2, 29 differences between them of over 0.2 eV (0.87 on average) were 58% off, and 86% had the right sign. So rev-vdW-DF2 missed our pass mark (0.2 eV and 25%, with differences under 50% off and 85% right in sign). RPBE met it. Trends between faces are barely tested. No measured case had a halogen, a precursor or a large ligand, or was on Mo or a silicide.", "That check is of clean faces. Among spectators only two values were checked, water's binding among O on Ru and CO's barrier to burning among O on Rh (with 0.44 of a layer, against the measured 0.5), and the mean absolute error was 0.18 eV (20% of the mean size) in rev-vdW-DF2, 0.33 (37%) in r²SCAN+rVV10, 0.18 (21%) in optB88-vdW and 0.27 (30%) in RPBE. These are too few for a pass.", "A lower arrangement may exist. A fragment that is no step's reactant has seldom had such a start.", "Of 161 random states and tops on covered faces, a search twice as long from another seed found one lower by over 0.1 eV for 29 (18%), by 1.12 eV at most, and only a higher one for 25. It found one for 1 of the 2 that had none.", "In 14 random cases with no spin in the narrower cells, VASP's r²SCAN+rVV10 gave the saddles' heights over their two ends within 0.008 eV of this program's on average (1.0% of their mean size), and 0.04 eV at worst."], "outcome": "The top is a saddle that was converged on DFT's forces, with a negative curvature along its mode. DFT relaxations from its two sides gave the structures before and after it. Those could stop at 0.05 eV/Å, so either may be a shelf and no true minimum.", "top_above_the_reactants_eV": {"covered": {"rev-vdW-DF2": 0.61, "r²SCAN+rVV10": 0.73, "optB88-vdW": 0.62, "RPBE": 0.99, "range": "0.38 eV, 52% of their mean size (0.12 eV without RPBE)"}, "clean": {"rev-vdW-DF2": 0.25, "r²SCAN+rVV10": 0.24, "optB88-vdW": 0.26, "RPBE": 0.31}}, "top_above_the_free_molecule_eV": {"covered": {"rev-vdW-DF2": -0.16, "r²SCAN+rVV10": -0.17, "optB88-vdW": -0.15, "RPBE": 1.3, "range": "1.47 eV, 330% of their mean size (0.02 eV without RPBE)", "signs": "differ, but only by RPBE's"}, "clean": {"rev-vdW-DF2": -1.16, "r²SCAN+rVV10": -1.31, "optB88-vdW": -1.15, "RPBE": -0.24}}, "top_above_the_products_eV": {"covered": {"rev-vdW-DF2": 1.61, "r²SCAN+rVV10": 1.86, "optB88-vdW": 1.47, "RPBE": 1.26, "range": "0.60 eV, 39% of their mean size (0.39 eV without RPBE)"}, "clean": {"rev-vdW-DF2": 2.32, "r²SCAN+rVV10": 2.55, "optB88-vdW": 2.22, "RPBE": 2.0}}, "reaction_energy_eV": {"covered": {"rev-vdW-DF2": -0.99, "r²SCAN+rVV10": -1.13, "optB88-vdW": -0.85, "RPBE": -0.28, "range": "0.85 eV, 105% of their mean size (0.28 eV without RPBE)", "signs": "agree"}, "clean": {"rev-vdW-DF2": -2.07, "r²SCAN+rVV10": -2.31, "optB88-vdW": -1.96, "RPBE": -1.69}}, "rise_of_the_top_from_the_clean_face_eV": {"rev-vdW-DF2": 1.0, "r²SCAN+rVV10": 1.14, "optB88-vdW": 0.99, "RPBE": 1.54, "range": "0.55 eV, 47% of their mean size (0.15 eV without RPBE)", "signs": "agree"}, "rates": {"about": "By transition-state theory, at kT/h over the highest in free energy of the top and the two sides, with no tunnelling, diffusion or count of equivalent paths. Where two fragments meet, a constant is per site, and is to be multiplied by both coverages. The adsorbate's atoms vibrate harmonically on a rigid slab, with imaginary modes and those under 50 cm⁻¹ raised to that, which understates the entropy of what is loosely bound. They leave out the layer's own vibrations and the entropy of its arrangements.", "°C": [200, 300, 400], "forward": {"rev-vdW-DF2_zero_point_change_to_the_top_eV": -0.09, "rev-vdW-DF2_prefactor_over_the_top_at_300_°C_per_s": "4.0e+12", "log10_rate_constant_per_s": {"rev-vdW-DF2": [6.9, 8.0, 8.7], "r²SCAN+rVV10": [5.6, 6.9, 7.8], "optB88-vdW": [6.9, 7.9, 8.7], "RPBE": [3.0, 4.7, 5.9], "range": [3.9, 3.3, 2.8], "range_without_RPBE": [1.3, 1.1, 0.9]}}, "backward": {"rev-vdW-DF2_zero_point_change_to_the_top_eV": -0.01, "rev-vdW-DF2_prefactor_over_the_top_at_300_°C_per_s": "7.9e+13", "log10_rate_constant_per_s": {"rev-vdW-DF2": [-3.2, -0.1, 2.1], "r²SCAN+rVV10": [-5.9, -2.4, 0.1], "optB88-vdW": [-1.7, 1.1, 3.1], "RPBE": [0.5, 2.9, 4.6], "range": [6.4, 5.3, 4.5], "range_without_RPBE": [4.2, 3.5, 3.0]}}, "from_the_gas": {"about": "Of an ideal gas that is trapped at every collision, and then either leaves or takes this step, on 15 sites a nm². It assumes a free way to where the path begins, which may be a ready hole in the layer, so the real chance may be orders of magnitude lower.", "collisions_per_site_and_s_at_10_Pa": [6500.0, 5900.0, 5400.0], "log10_chance_per_collision_if_the_way_in_is_free": {"rev-vdW-DF2": [-1.9, -2.1, -2.2], "r²SCAN+rVV10": [-1.7, -1.9, -2.1], "optB88-vdW": [-1.9, -2.1, -2.2], "RPBE": [-17.3, -14.8, -13.0], "range": [15.6, 12.9, 10.9], "range_without_RPBE": [0.2, 0.2, 0.1]}}}, "in_rev-vdW-DF2": {"apart": {"CH3CH2I*": "I to 1 Mo", "C2H5*": "C to 3 Mo; C to 1 Mo; H to 1 Mo", "I*": "I to 3 Mo"}, "along_the_path": {"before": {"eV_against_the_top_on_the_structures_mesh": -0.33, "parting_C5–I8_Å": 2.27, "bonded": "I to 2 Mo"}, "top": {"eV_against_the_top_on_the_structures_mesh": 0.0, "parting_C5–I8_Å": 2.76, "bonded": "I to 3 Mo"}, "after": {"eV_against_the_top_on_the_structures_mesh": -1.38, "parting_C5–I8_Å": 3.44, "bonded": "C to 2 Mo; H to 1 Mo; I to 3 Mo"}}, "at_the_top": {"bonds_to_the_slab_Å": {"I8–Mo(s)": [2.73, 2.89, 3.27]}, "own_bonds_Å": {"C1–H2": 1.1, "C1–H3": 1.11, "C1–H4": 1.1, "C1–C5": 1.49, "C5–H6": 1.09, "C5–H7": 1.1}, "bader_charge_e": -0.31, "bader_charges_e": {"C1": 0.02, "H2": 0.01, "H3": 0.02, "H4": 0.01, "C5": -0.16, "H6": 0.03, "H7": 0.0, "I8": -0.25}, "work_function_eV": {"the_layer_alone": 4.17, "with_it": 3.93}, "wavenumbers_cm-1": "125i 58 60 79 113 117 124 201 233 575 634 808 921 1046 1167 1328 1371 1408 1420 2860 2940 2956 3002 3094", "to_the_nearest_spectators_Å": ["H6–I(l) 2.85", "H3–I(l) 3.15", "H7–I(l) 3.31"], "structure_Å": "C1 0.00 0.00 4.15; H2 -0.89 0.34 4.71; H3 -0.13 -1.09 3.99; H4 0.89 0.12 4.79; C5 0.16 0.72 2.86; H6 1.11 0.66 2.34; H7 -0.74 0.90 2.26; I8 0.44 3.42 2.37; Mo(s) -1.26 3.08 0.06; Mo(s) 1.49 3.04 -0.12; Mo(s) 0.57 5.64 -0.03; I(l) 3.94 1.07 2.29; I(l) 0.46 -3.67 2.28; I(l) -3.15 -1.38 2.31"}}, "notes": ["In RPBE the reactant lies above the free molecule at this structure, so barriers and rates from that state mean little there."], "doubts": ["The barrier to getting through the layer from the gas has no estimate here, and may be what limits this step."], "run_times": ["a search for a fragment's layers with the learned potential PET-MAD (74 atoms): 528 s on 16 vCPUs (AMD EPYC).", "anneals by molecular dynamics, and relaxations with a learned potential, and not DFT (70 atoms): 91 s on one shared H100.", "relaxations with a learned potential, and not DFT (70 atoms): 1 s on one shared H100.", "rev-vdW-DF2 relaxation of a slab in our DFT code, 4 runs (70 atoms): 46 to 75 s each on 16 vCPUs (AMD EPYC).", "rev-vdW-DF2 single point on a slab in our DFT code, with a search for lower electronic states, 4 runs (70 to 78 atoms): 30 to 449 s each on 16 vCPUs (AMD EPYC, Intel Xeon).", "a search for a fragment's poses with the learned potential PET-MAD (72 atoms): 280 s on 16 vCPUs (AMD EPYC).", "a search for a step's saddles with the learned potential PET-MAD, 2 runs (72 to 78 atoms): 686 to 1,280 s each on 16 vCPUs (AMD EPYC).", "a search for a fragment's poses among spectators with the learned potential PET-MAD (78 atoms): 187 s on 16 vCPUs (AMD EPYC).", "rev-vdW-DF2 search for a saddle and its ends in our DFT code, with the learned potential PET-MAD choosing the steps (78 atoms): 1,775 s on 16 vCPUs (Intel Xeon).", "r²SCAN+rVV10 single point on a slab in our DFT code, with a search for lower electronic states, 2 runs (70 to 78 atoms): 142 to 316 s each on 16 vCPUs (AMD EPYC).", "optB88-vdW single point on a slab in our DFT code, with a search for lower electronic states, 2 runs (70 to 78 atoms): 85 to 159 s each on 16 vCPUs (Intel Xeon).", "RPBE single point on a slab in our DFT code, with a search for lower electronic states, 2 runs (70 to 78 atoms): 58 to 86 s each on 16 vCPUs (AMD EPYC, Intel Xeon).", "rev-vdW-DF2 force constants of an adsorbate by finite differences in our DFT code, 2 runs (78 atoms): 638 to 1,449 s each on 16 vCPUs (Intel Xeon)."]}